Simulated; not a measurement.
{"formula": "Nb3V(PO4)6", "space_group": "P1", "property": "a calculation that gave no result", "of": {"calculation": "the dielectric response"}, "method": {"name": "the dielectric response, for the crystal as relaxed in r²SCAN+U (U = 1 eV on V)", "program": "dft"}, "notes": ["Perturbation theory here doesn't take r²SCAN+U with spin. So this calculation moves atoms for the vibrations and the Born charges, and takes the electronic permittivity from HSE06, or failing that from PBEsol. It also repeats the whole in PBEsol, for comparison.", "The remaining notes are on the crystal's structure and ground state.", "In our tests on oxides, the gap in r²SCAN with a U missed measured ones by 0.5 eV on average, and was about as often too wide as too narrow.", "r²SCAN+U can choose the wrong magnetic order, or give one to a crystal that really has none.", "With a U, an order of the d orbitals can distort a crystal far more than it really does."], "caution": "The crystal's structure or ground state is in some doubt; see the notes after the results.", "structure": {"cell": {"a": 8.654, "b": 8.657, "c": 8.932, "alpha": 61.06, "beta": 61.07, "gamma": 60.02}, "sites": [["Nb", "1a", 0, 0, 0], ["Nb", "1a", 0.215, 0.2179, 0.3508], ["Nb", "1a", 0.7167, 0.7195, 0.8455], ["V", "1a", 0.5015, 0.5002, 0.4964], ["P", "1a", 0.1128, 0.3921, 0.6725], ["P", "1a", 0.3263, 0.8846, 0.1798], ["P", "1a", 0.3902, 0.8229, 0.6735], ["P", "1a", 0.6091, 0.3282, 0.1791], ["P", "1a", 0.821, 0.1144, 0.6724], ["P", "1a", 0.8832, 0.6093, 0.1812], ["O", "1a", 0.0587, 0.4291, 0.2041], ["O", "1a", 0.0677, 0.2272, 0.8414], ["O", "1a", 0.1197, 0.3668, 0.5096], ["O", "1a", 0.1433, 0.9394, 0.1466], ["O", "1a", 0.2291, 0.8602, 0.8458], ["O", "1a", 0.2893, 0.4035, 0.65], ["O", "1a", 0.3088, 0.0565, 0.2083], ["O", "1a", 0.3458, 0.7117, 0.3399], ["O", "1a", 0.3597, 0.0059, 0.5132], ["O", "1a", 0.4005, 0.6601, 0.6482], ["O", "1a", 0.4267, 0.3088, 0.2092], ["O", "1a", 0.4909, 0.8618, 0.0052], ["O", "1a", 0.572, 0.7884, 0.6977], ["O", "1a", 0.6063, 0.346, 0.3385], ["O", "1a", 0.6382, 0.4949, 0.0062], ["O", "1a", 0.6525, 0.2885, 0.6553], ["O", "1a", 0.7149, 0.5977, 0.346], ["O", "1a", 0.771, 0.1469, 0.1431], ["O", "1a", 0.7879, 0.9415, 0.6984], ["O", "1a", 0.8548, 0.6422, 0.0096], ["O", "1a", 0.8655, 0.0657, 0.8407], ["O", "1a", 0.9356, 0.773, 0.1461], ["O", "1a", 0.9408, 0.5717, 0.7011], ["O", "1a", 0.9996, 0.127, 0.5076]], "relaxed_in": "r²SCAN+U (U = 1 eV on V)", "starting_structure": "a calculated one from the Materials Project"}, "ground_state": {"method": "r²SCAN+U", "program": "dft", "energy_above_hull_meV_per_atom": 0, "magnetic_order": "ferromagnetic", "kind_of_order_is_decided_in_this_method": false}, "notes_on_the_results": {"notes": ["It was stopped before it finished.", "The remaining notes are on the crystal's structure and ground state.", "The crystal's structure is within 0.1 Å of space group R3.", "The crystal's relaxation began in space group R3 with 34 atoms in the primitive cell, and didn't keep that symmetry.", "The magnetic order is undecided, since the lowest states are too close to rank with confidence. The spins lie 8.7 Å or more apart and hardly couple, so they would be paramagnetic at all but the lowest temperatures."]}, "run_times": {"this_calculation": ["r²SCAN+U finite-difference Γ-point phonons with their ground state, unfinished (34 atoms, 48 k-points, spin-polarised): 6.1 h on 16 vCPUs (Intel Xeon)."]}}